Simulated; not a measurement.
{"formula": "C14H11ClO2", "space_group": "P-1", "property": "spin–orbit splittings at the band edges", "method": {"name": "r²SCAN with spin–orbit coupling", "program": "dft", "known_error": "In our tests on 11 semiconductors with no atom heavier than tellurium, r²SCAN's split-off energies were typically 5% under the measured ones (in Carrier and Wei, arXiv:cond-mat/0403409), while its gaps are usually too narrow, and its spin splittings have had only one test against measurement (Sakano et al., arXiv:1205.3005)."}, "notes": ["The bands, and so the gap, were made self-consistent with spin–orbit coupling, with no atom moved.", "The crystal has an inversion, which with time reversal keeps every level twofold, so no band's spins are split.", "Coordinates of k are in the reciprocal axes of the conventional cell.", "The remaining notes are on the crystal's structure and ground state.", "In a crystal of molecules, the gap in r²SCAN+rVV10 was typically 35 to 45% narrower than by G₀W₀ in our tests."], "values": {"r²SCAN_gap_without_the_coupling_eV": 2.55, "r²SCAN_gap_with_the_coupling_eV": 2.55, "valence_top_at": "near k = (0, 0.5, 0.13)", "conduction_bottom_at": "near k = (0.05, 0.49, −0.46)", "valence_spin_splitting_meV": 0, "valence_spin_splitting_coefficient_α_eV_Å": 0, "conduction_spin_splitting_meV": 0, "conduction_spin_splitting_coefficient_α_eV_Å": 0}, "structure": {"cell": {"a": 7.134, "b": 7.096, "c": 10.836, "alpha": 88.45, "beta": 87.67, "gamma": 82.99}, "sites": [["C", "2i", 0.0572, 0.1913, 0.0829], ["C", "2i", 0.068, 0.0927, 0.1953], ["C", "2i", 0.0866, 0.8884, 0.7222], ["C", "2i", 0.1074, 0.6965, 0.9506], ["C", "2i", 0.0871, 0.6077, 0.2984], ["C", "2i", 0.2533, 0.7756, 0.7536], ["C", "2i", 0.2629, 0.6835, 0.8691], ["C", "2i", 0.2554, 0.6706, 0.3564], ["C", "2i", 0.2595, 0.6935, 0.4825], ["C", "2i", 0.4199, 0.7425, 0.5395], ["C", "2i", 0.4269, 0.7613, 0.6727], ["C", "2i", 0.416, 0.2349, 0.535], ["C", "2i", 0.4222, 0.2487, 0.6632], ["C", "2i", 0.4167, 0.7046, 0.2846], ["H", "2i", -0.0232, 0.5864, 0.368], ["H", "2i", 0.0264, 0.7132, 0.2311], ["H", "2i", 0.0791, 0.9662, 0.6346], ["H", "2i", 0.1131, 0.6208, 0.0386], ["H", "2i", 0.1261, 0.4746, 0.2499], ["H", "2i", 0.1365, 0.6681, 0.5396], ["H", "2i", 0.1973, 0.0054, 0.2184], ["H", "2i", 0.2792, 0.2086, 0.3947], ["H", "2i", 0.298, 0.2262, 0.7198], ["H", "2i", 0.3939, 0.6002, 0.8941], ["H", "2i", 0.4158, 0.6911, 0.1849], ["O", "2i", 0.2546, 0.2001, 0.4861], ["O", "2i", 0.4195, 0.2339, 0.2776], ["Cl", "2i", 0.2539, 0.1729, 0.9825]], "relaxed_in": "r²SCAN+rVV10", "starting_structure": "a measured one from the Crystallography Open Database"}, "ground_state": {"method": "r²SCAN+rVV10", "program": "dft", "energy_above_hull_meV_per_atom": 197, "magnetic_order": "none"}, "notes_on_the_results": {"notes": ["Without the coupling, neither edge is a threefold level that lies clear of the other bands, so no split-off energy is given.", "The remaining notes are on the crystal's structure and ground state.", "Its volume ends 9% smaller than in the measured structure from which it began. The calculation leaves out thermal and zero-point expansion."]}, "run_times": {"this_property": ["r²SCAN single point, 2 runs (56 atoms): 13 s (24 k-points) and 22 s (80 k-points) on 16 vCPUs (Intel Xeon).", "r²SCAN single point with band energies, 3 runs (56 atoms, 24 k-points): from 13 s (bands at 15 k-points) to 32 s (bands at 83 k-points) on 16 vCPUs (Intel Xeon), summing to 66 s.", "r²SCAN+SOC single point with band energies (56 atoms, 24 k-points, with a search for the band edges over many further k-points): 32 s on 16 vCPUs (Intel Xeon).", "Together these used 35 vCPU-minutes."]}}